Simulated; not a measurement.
{"material": "amorphous Si₇₀C₂₂N₈ at 2.622 g/cm³", "family": "covalent amorphous films", "design": {"base": "Si", "second": "N", "second_percent": 8, "third": "C", "third_percent": 22, "fourth": null, "fourth_percent": 0, "packing": 105}, "nominal_atomic_percent": {"C": 22.0, "N": 8.0, "Si": 70.0}, "method": "One cell of this glass, which learned potentials quenched from the melt and DFT then relaxed. One cell's values scatter about the glass's. Springs hindered gas molecules from forming while it was hot, and where there is Si they also hinder any O from bonding to C or H. The density is an input. So fast a quench leaves far more dangling bonds than a real film has, and the composition may really crystallise or unmix. VASP then calculated the cells in r²SCAN+rVV10 at one k-point, without spin. A cell counts as relaxed if no force is over 0.15 eV/Å. A learned potential proposes how the ions follow a strain or a field, and directions in which it slides are pinned. That can leave one cell's modulus a fifth too high. The moduli are Voigt's averages, an upper bound. Neighbours are counted within 0.4 Å of the sum of their covalent radii but not across four-membered rings, and their means are over the atoms other than hydrogen. The mean bond length averages each kind of bond's median, and leaves out bonds to hydrogen. The formation energy is from the elements' crystals and molecules, whose runs had their own cutoff and k-meshes, with no correction. The electrons' responses are plain r²SCAN's. The spectrum is of independent electrons on a finer mesh, with the empty bands raised by HSE06's shift. The index is at 633 nm, from ε∞ in a finite field, with that spectrum's dispersion. A defect's absorption can pull a cell's index below √ε∞.", "check_against_measurements": {"summary": "Against measurements on deposited films, at their measured densities, this method's mean error, and its root-mean-square error in a change, were: Young's modulus 15% high and 31% (9 cases, and 4 with no value); index 31% high and 76% (10 cases, and 7 with no value); dielectric constant κ 4% low and 23% (13 cases, and 1 with no value). Over amorphous materials of all sorts, they were 1% high and 2% for 50 bond lengths, and 1% high and 13% for 53 coordination numbers. The index did no better than predicting no change. No formation energy or thermal conductivity was compared.", "properties": {"Young's modulus": {"bar": "missed, with an error in a change of 31%, against a bar of 22% and 143% for predicting no change", "least_change_taken_as_resolved": "37%"}, "dielectric constant κ": {"bar": "missed, with an error in a change of 23%, against a bar of 15% and 40% for predicting no change", "least_change_taken_as_resolved": "27%"}, "mean bond length": {"bar": "missed, with an error in a change of 2.7% among films, against a bar of 2% and 22% for predicting no change", "least_change_taken_as_resolved": "4%"}, "mean coordination number": {"bar": "missed, with an error in a change of 13% (15% among films), against a bar of 10% and 69% for predicting no change", "least_change_taken_as_resolved": "17%"}}, "failed": {"refractive index": "an error in a change of 76%, against a bar of 3.5% and 18% for predicting no change"}}, "atoms_in_the_cell": {"C": 22, "N": 8, "Si": 70}, "density_g_per_cm3": 2.622, "youngs_modulus_gpa": 184.699, "mean_coordination": 3.88, "mean_bond_length_angstrom": 2.094, "formation_energy_ev_per_atom": 0.043, "pressure_gpa": -3.308, "bulk_modulus_gpa": 102.64, "shear_modulus_gpa": 76.953, "electronic_dielectric_constant": 11.641, "hse06_gap_between_levels_at_gamma_ev": 1.191, "failures": [], "structure_from_the_learned_potential": {"cubic_cell_side_angstrom": 11.405, "positions_angstrom": {"C": [[2.108, 11.16, 2.953], [3.3, 6.68, 0.396], [10.532, 4.818, 10.623], [4.023, 1.83, 1.694], [10.792, 4.097, 4.071], [10.774, 2.663, 1.421], [10.725, 1.275, 7.452], [8.279, 2.749, 3.407], [8.213, 2.822, 11.372], [9.659, 11.354, 0.083], [4.33, 9.386, 4.319], [1.034, 5.266, 1.923], [8.247, 11.034, 3.239], [1.473, 1.006, 0.181], [10.829, 1.01, 4.231], [2.224, 7.018, 5.135], [8.089, 0.991, 6.059], [1.763, 4.05, 10.639], [11.352, 7.479, 0.464], [10.831, 7.321, 3.477], [9.356, 5.273, 1.826], [8.715, 3.589, 8.249]], "N": [[1.812, 8.225, 2.449], [10.921, 10.089, 2.351], [0.729, 9.579, 4.832], [1.638, 2.559, 2.995], [8.45, 6.981, 11.138], [10.559, 2.139, 10.082], [8.957, 8.837, 1.558], [8.079, 0.882, 8.988]], "Si": [[2.036, 10.652, 11.239], [6.394, 11.093, 0.083], [2.435, 0.503, 6.251], [3.912, 7.492, 4.328], [9.327, 10.505, 1.781], [11.324, 2.523, 3.189], [2.082, 7.69, 6.948], [6.006, 4.833, 2.093], [1.204, 9.867, 6.559], [10.872, 5.523, 2.909], [10.622, 8.411, 1.937], [7.012, 10.925, 8.443], [4.256, 2.098, 9.432], [6.43, 3.112, 3.784], [4.929, 9.231, 2.486], [4.518, 6.839, 1.984], [3.912, 7.81, 10.33], [6.11, 4.431, 5.804], [5.874, 7.84, 6.874], [5.276, 4.211, 9.697], [2.277, 1.313, 1.945], [9.407, 3.465, 10.061], [8.207, 0.953, 10.743], [8.956, 4.152, 4.507], [3.443, 11.126, 4.282], [0.379, 10.838, 3.637], [0.27, 6.911, 8.273], [9.281, 7.509, 4.519], [8.086, 9.587, 4.537], [2.615, 9.707, 1.892], [9.702, 6.805, 6.814], [9.878, 6.181, 0.209], [0.366, 4.137, 0.531], [5.019, 1.244, 3.232], [9.922, 9.995, 10.013], [10.639, 10.769, 7.773], [2.352, 9.386, 9.42], [0.248, 3.959, 5.735], [8.846, 1.751, 7.652], [6.082, 8.824, 10.992], [8.577, 10.556, 6.606], [9.039, 3.353, 1.631], [7.97, 6.074, 3.069], [8.105, 8.228, 9.93], [4.029, 6.817, 8.032], [5.049, 1.517, 0.165], [6.037, 6.573, 4.884], [3.954, 4.372, 6.682], [10.978, 1.305, 0.149], [8.839, 1.116, 4.265], [0.232, 2.289, 8.73], [2.063, 2.225, 10.151], [0.304, 1.593, 5.869], [6.472, 3.454, 0.149], [1.05, 8.029, 4.066], [7.068, 4.632, 8.049], [4.025, 3.718, 1.666], [6.196, 0.549, 6.434], [7.674, 7.727, 1.138], [1.594, 6.912, 1.24], [2.23, 4.222, 2.982], [3.409, 4.871, 11.116], [7.711, 6.998, 7.995], [6.53, 11.052, 2.413], [4.194, 1.87, 7.111], [9.615, 4.463, 6.797], [2.258, 5.105, 5.207], [0.49, 4.71, 9.289], [5.842, 9.722, 5.444], [0.25, 8.435, 10.256]]}}, "structure_relaxed_by_dft": {"cubic_cell_side_angstrom": 11.405, "positions_angstrom": {"C": [[2.123, 11.162, 2.964], [3.337, 6.743, 0.328], [10.512, 4.848, 10.624], [4.016, 1.844, 1.688], [10.784, 4.11, 4.067], [10.759, 2.686, 1.426], [10.723, 1.255, 7.476], [8.267, 2.721, 3.418], [8.19, 2.84, 11.375], [9.639, 11.363, 0.121], [4.339, 9.353, 4.32], [1.05, 5.283, 1.916], [8.248, 11.002, 3.273], [1.456, 0.993, 0.183], [10.818, 1.003, 4.244], [2.239, 6.983, 5.101], [8.06, 0.969, 6.1], [1.748, 4.062, 10.633], [11.354, 7.484, 0.458], [10.87, 7.327, 3.484], [9.349, 5.31, 1.848], [8.706, 3.568, 8.265]], "N": [[1.822, 8.246, 2.439], [10.946, 10.105, 2.352], [0.742, 9.576, 4.838], [1.621, 2.557, 2.989], [8.377, 7.018, 11.21], [10.537, 2.138, 10.093], [8.989, 8.814, 1.614], [8.028, 0.813, 9.022]], "Si": [[1.993, 10.624, 11.241], [6.402, 11.12, 0.162], [2.421, 0.456, 6.267], [3.895, 7.453, 4.215], [9.337, 10.495, 1.811], [11.305, 2.526, 3.191], [2.119, 7.659, 6.904], [5.984, 4.833, 2.091], [1.224, 9.826, 6.571], [10.893, 5.539, 2.913], [10.685, 8.422, 1.949], [6.979, 10.881, 8.378], [4.271, 2.139, 9.448], [6.421, 3.116, 3.792], [4.96, 9.242, 2.493], [4.544, 6.865, 1.915], [3.862, 7.9, 10.178], [6.095, 4.4, 5.834], [5.94, 7.75, 6.86], [5.258, 4.278, 9.694], [2.267, 1.31, 1.946], [9.399, 3.474, 10.081], [8.185, 0.968, 10.779], [8.943, 4.124, 4.512], [3.452, 11.111, 4.295], [0.396, 10.842, 3.652], [0.307, 6.922, 8.264], [9.356, 7.522, 4.565], [8.125, 9.561, 4.582], [2.631, 9.72, 1.899], [9.742, 6.752, 6.825], [9.852, 6.203, 0.215], [0.357, 4.157, 0.539], [5.015, 1.234, 3.219], [9.912, 10.027, 10.043], [10.667, 10.753, 7.811], [2.295, 9.491, 9.345], [0.253, 3.944, 5.731], [8.821, 1.719, 7.69], [6.049, 9.326, 10.117], [8.603, 10.522, 6.641], [9.014, 3.372, 1.635], [8.008, 6.021, 3.294], [8.134, 8.255, 9.976], [4.05, 6.763, 7.976], [5.081, 1.551, 0.176], [6.0, 6.506, 4.856], [3.928, 4.322, 6.684], [10.96, 1.317, 0.171], [8.827, 1.102, 4.286], [0.217, 2.293, 8.748], [2.061, 2.223, 10.154], [0.295, 1.575, 5.874], [6.453, 3.501, 0.147], [1.069, 8.029, 4.06], [7.078, 4.642, 8.08], [4.007, 3.735, 1.669], [6.152, 0.489, 6.421], [7.792, 7.606, 1.376], [1.607, 6.929, 1.219], [2.212, 4.219, 2.978], [3.394, 4.885, 11.114], [7.775, 6.977, 8.04], [6.534, 11.021, 2.44], [4.17, 1.821, 7.136], [9.618, 4.401, 6.79], [2.243, 5.07, 5.202], [0.48, 4.73, 9.305], [5.862, 9.638, 5.443], [0.221, 8.465, 10.266]]}}, "run_times": ["melt and quenches on learned NEPs in LAMMPS, and an anneal on PET-MAD-S 1.6, 6 runs (100 atoms): 4,437 to 4,731 s each on 4 vCPUs (AMD EPYC).", "r²SCAN+rVV10 relaxation in VASP, 6 runs (100 atoms): 307 to 696 s each on 16 vCPUs (AMD EPYC, Intel Xeon).", "r²SCAN response to a field in VASP, 2 runs (100 atoms): 1,334 to 2,038 s each on 16 vCPUs (AMD EPYC).", "r²SCAN+rVV10 force constants in VASP, 2 runs (100 atoms): 580 to 822 s each on 16 vCPUs (AMD EPYC).", "r²SCAN+rVV10 elastic constants in VASP, 6 runs (100 atoms): 672 to 965 s each on 16 vCPUs (AMD EPYC, Intel Xeon).", "HSE06 levels in VASP, 4 runs (100 atoms): 89 to 121 s each on 16 vCPUs (AMD EPYC, Intel Xeon).", "r²SCAN optical spectrum in VASP, 4 runs (100 atoms): 275 to 585 s each on 16 vCPUs (AMD EPYC, Intel Xeon).", "r²SCAN response to a field in VASP, with no result, 2 runs: 61 to 94 s each on 16 vCPUs (AMD EPYC)."]}